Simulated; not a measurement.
{"formula": "Ba2Ag2Au15", "space_group": "R-3m", "property": "Bader charges", "method": {"name": "r²SCAN, with Bader's analysis of the density", "program": "our DFT code", "known_error": "In our tests on over 100 crystals, our DFT code's and VASP's mean charges of an element differed by 0.01 e in the median, and by about 0.3 e at most, in perchlorates, where our DFT code's match a calculation with all the electrons."}, "notes": ["Sites are numbered by element in the order of the structure's list, and are given only where an element's atoms differ by 0.05 e or more.", "A Bader charge is not an oxidation state: in a salt it's usually smaller, and in an alloy it also counts how the atoms share the space.", "Our own script averages the atoms' charges, and gives any maximum of the density on a bond between two like atoms of a non-metal or metalloid to those atoms.", "Electrons between the atoms, as in an electride, count as an atom's unless the density has a maximum there.", "The values leave out spin–orbit coupling."], "values": {"mean_charges_e": {"Ba": 1.41, "Ag": 0.2, "Au": -0.21}, "charges_of_unlike_sites_e": {"Au1": -0.17, "Au2": -0.22, "Au3": -0.23}, "mean_basin_volumes_Å3": {"Ba": 24.4, "Ag": 17.8, "Au": 20.3}}, "structure": {"cell": {"a": 9.728, "c": 14.207}, "sites": [["Ba", "6c", 0, 0, 0.3413], ["Ag", "6c", 0, 0, 0.0966], ["Au", "9d", 0.5, 0, 0.5], ["Au", "18f", 0.2989, 0, 0], ["Au", "18h", 0.1662, 0.8338, 0.487]], "relaxed_in": "r²SCAN", "starting_structure": "a calculated one from the Alexandria database"}, "ground_state": {"method": "r²SCAN", "program": "our DFT code", "energy_above_hull_meV_per_atom": 6, "magnetic_order": "none"}, "run_times": {"this_property": ["Our DFT code, r²SCAN single point with Bader charges (19 atoms, 256 k-points): 20 s on 16 vCPUs (Intel Xeon)."]}}